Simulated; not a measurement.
{"formula": "Nb2Pd9Cu", "space_group": "P4/mmm", "property": "orbital make-up of the electronic states", "method": {"name": "r²SCAN, with Löwdin's projections of the states", "program": "our DFT code", "known_error": "In our tests on 61 crystals, our DFT code and VASP agreed within 0.05 eV on a centre and 1 point on a share nine times in ten, but another choice of orbitals often changes a share by 10 to 60% of itself, and typically moves a centre by 0.1 eV, or by 0.3 for an early metal's d and 0.7 for a metal's p."}, "notes": ["Our DFT code projects the states on free atoms' orbitals, made orthogonal by Löwdin's method, and our own script averages over energy, so counts and shares are approximate.", "A shell's centre is the mean energy of the middle 80% of its filled states, over all its element's atoms, and its marks are the means around their 10% and 90% points. Its count includes its share of the bonds, so a formally empty shell has one too.", "Energies are from the Fermi level, and states are counted down to −12 eV, or −17 for Nb 4d. A shell may have gaps between its marks, so its centre is a mean and needn't be a level. Weight in a distant band can pull a mark far out, and the centre too.", "Densities of states are of both spins, and are converged to about 5%, except beside narrow peaks and in dips. Those at the Fermi level are averaged over about 0.1 eV, so beside a steep edge they take in its tail.", "The rest of the states lies in shells that aren't named, such as most elements' outer s, or in no orbital, as between the atoms. Most metals' empty p shells aren't projected on, so their neighbours' counts and shares take in part of that weight."], "values": {"filled_shells": {"Nb 4d": {"electrons_per_atom": 3.9, "centre_eV": -3.46, "lower_mark_eV": -5.6, "upper_mark_eV": -0.8}, "Pd 4d": {"electrons_per_atom": 9.2, "centre_eV": -3.33, "lower_mark_eV": -5.3, "upper_mark_eV": -1.2}, "Cu 3d": {"electrons_per_atom": 9.8, "centre_eV": -1.84, "lower_mark_eV": -3.4, "upper_mark_eV": -0.9}}, "states_at_the_fermi_level_per_eV_per_atom": 0.3, "mean_states_per_eV_per_atom_in_ranges_from_the_fermi_level": {"−1.5 to 0 eV": 1.02, "−0.3 to 0 eV": 0.38, "0 to 0.3 eV": 0.21, "0 to 1.5 eV": 0.8}, "shares_at_the_fermi_level_percent": {"Pd 4d": 35, "Nb 4d": 30, "Cu 3d": 11, "the rest": 23}, "states_at_the_fermi_level_per_eV_per_atom_of_its_element": {"Nb 4d": 0.54, "Pd 4d": 0.14, "Cu 3d": 0.4}}, "structure": {"cell": {"a": 3.921, "c": 11.671}, "sites": [["Nb", "2g", 0, 0, 0.3218], ["Pd", "1c", 0.5, 0.5, 0], ["Pd", "2e", 0, 0.5, 0.5], ["Pd", "2h", 0.5, 0.5, 0.335], ["Pd", "4i", 0, 0.5, 0.1671], ["Cu", "1a", 0, 0, 0]], "relaxed_in": "r²SCAN", "starting_structure": "a calculated one from the Alexandria database"}, "ground_state": {"method": "r²SCAN", "program": "our DFT code", "energy_above_hull_meV_per_atom": 5, "magnetic_order": "none"}, "notes_on_the_results": {"notes": ["Within 1.5 eV of the Fermi level the density of states, per eV and atom and averaged over about 0.1 eV, is highest (1.68) at −1.30 eV. Within 1.5 eV of the Fermi level it is lowest (0.19) at +0.20 eV."]}, "run_times": {"this_property": ["Our DFT code, r²SCAN single point with density of states (12 atoms, 243 k-points, 1,734-point k-mesh for the density of states): 33 s on 16 vCPUs (Intel Xeon)."]}}